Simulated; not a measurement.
{"formula": "CaCuSn2", "space_group": "Cmcm", "property": "Mössbauer parameters", "of": {"nucleus": "119Sn"}, "method": {"name": "r²SCAN", "program": "dft", "known_error": "In our tests its isomer shifts missed 27 measured ones by 0.12 mm/s on average, and its splittings were typically a quarter off, and too large for tin(II)."}, "notes": ["The parameters are for atoms at rest. Velocities are for the γ ray of 23.87 keV. The splitting has the sign of eQVzz, for the excited level's tabulated quadrupole moment Q of −132 mb (Stone, IAEA, INDC(NDS)-0833, 2021). A site's number counts its element's sites in the structure's order.", "The isomer shift is against CaSnO₃ or SnO₂, from the density at the nucleus by a straight line that is fitted to the measured shifts of 27 sites. How well it ranks similar crystals hasn't been tested.", "Spin–orbit coupling is left out, which can move the gradients at and beside Sn. In our tests it moved some heavy elements' by next to nothing, and Bi's in Bi₂Se₃ by over half."], "values": {"sites": {"Sn1": {"isomer_shift_mm_per_s": 1.87, "quadrupole_splitting_mm_per_s": -0.69, "Vzz_1e21_V_per_m2": 7.86, "asymmetry": 0.59, "Vzz_axis": "along c"}, "Sn2": {"isomer_shift_mm_per_s": 2.0, "quadrupole_splitting_mm_per_s": 1.36, "Vzz_1e21_V_per_m2": -16.3, "asymmetry": 0.1, "Vzz_axis": "along b"}}, "mean_isomer_shift_mm_per_s": 1.93}, "structure": {"cell": {"a": 4.463, "b": 19.373, "c": 4.434}, "sites": [["Ca", "4c", 0, 0.108, 0.25], ["Cu", "4c", 0, 0.3269, 0.25], ["Sn", "4c", 0, 0.4565, 0.25], ["Sn", "4c", 0, 0.7497, 0.25]], "relaxed_in": "r²SCAN", "starting_structure": "a guess, made by putting other elements into another crystal's structure, and relaxing or resizing it with learned potentials"}, "ground_state": {"method": "r²SCAN", "program": "dft", "energy_above_hull_meV_per_atom": 19, "magnetic_order": "none"}, "notes_on_the_results": {"notes": ["By Löwdin's projections, Sn1's valence shell holds 1.39 s and 3.11 p electrons, of which the p orbital along the axis of Vzz holds 0.90 electrons, and the two across it 1.10 each on average; Sn2's valence shell holds 1.50 s and 3.04 p electrons, of which the p orbital along the axis of Vzz holds 1.23 electrons, and the two across it 0.90 each on average. These counts move charge from anions to cations, so they compare only between sites with like neighbours, and to about 0.03 electron. In our tests such counts followed large changes of a gradient, but not always those of about 10%. In a few test crystals an s electron was worth about +3.6 mm/s of shift, and a p electron −0.4."]}, "run_times": {"this_property": ["r²SCAN single point with electric field gradients, 2 runs (8 atoms): 11 s (1,050 k-points) and 19 s (2,160 k-points) on 16 vCPUs (AMD EPYC).", "r²SCAN single point (8 atoms, 560 k-points): 40 s on 4 vCPUs (AMD EPYC).", "Together these used 11 vCPU-minutes."]}}